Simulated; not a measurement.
{"compound": "Al(C7H13N2)(Me)2", "formula": "C9H19AlN2", "g_per_mol": 182.2, "ligands_with_charges_guessed_from_their_bond_lengths": {"C7H13N2": "CN=C(C)C=C(C)[N-]C, bound by 2 N", "Me": "[CH3-], bound by 1 C"}, "crystal": "The start is a measured structure (at 298 K, Li et al., 2013, doi:10.1039/c3dt50372k; COD 7022947). As it's used here, it's in Pmmn and is made of molecules, with 2 C9H19AlN2 in a primitive cell.", "method": "Plane-wave PAW DFT in VASP 6.6.1, at 520 eV, without spin–orbit coupling. rev-vdW-DF2 relaxed the crystal, with its cell and in its starting symmetry unless a mode at Γ proved clearly unstable, and the free molecule. r²SCAN-D4, r²SCAN+rVV10 and, in all but the dearest crystals, PBE0-D4 are single points on those structures. The compound is taken to stay this crystal and to evaporate whole: melting, other crystal forms, the loss of a ligand and decomposition weren't calculated, so a value doesn't show that it can be sublimed. Each molecule is in a cube that keeps it over 9 Å from its images, with a dipole correction. The crystal's k-mesh is 2×2×2 for its energies, in a primitive cell of 7.4×8.0×9.1 Å. PBE0's exact exchange is cut off at 7 Å in both phases. No larger or smaller molecule was tried in the vapour. Every method shares rev-vdW-DF2's harmonic vibrations. The crystal has no thermal expansion or disorder, which overstates the entropy of sublimation and the pressure. The gas is ideal, with one conformer and any mirror image. Above its melting point the real pressure is the liquid's, which is lower. The vibrations come from finite differences, of 0.015 Å in the gas and 0.015 Å in the crystal, in a cell of 124 atoms at one k-point, with Phonopy and no dipole–dipole correction. Imaginary modes count as real, and none as under 8 cm⁻¹. By our own approximation, each group that can turn has a weak further spring, so that its entropy tends to a free rotor's and doesn't grow without limit.", "known_errors": ["In a check against measurements, rev-vdW-DF2 met our marks for enthalpies and temperatures, but missed our mark for changes between like compounds. They're mostly halides, carbonyls, cyclopentadienyls and β-diketonates, with no amide or alkoxide. Some vibrations, single points and gases' shapes were redone after its first scores.", "On 69 measured crystals the enthalpy's mean error was 13% in rev-vdW-DF2, 13% in r²SCAN-D4, 19% in r²SCAN+rVV10 and 11% in PBE0-D4, with biases of +8%, +3%, +17% and +3%. Part of that is the measurements', as two of one compound differ by 13% on average, in the 39 that have several. In rev-vdW-DF2 the change between 92 like pairs was off by 14 kJ/mol (81% of its mean size), with the right sign in 40 of the 53 changes of 10 kJ/mol or more.", "On 29, the kelvins at which a measured pressure is reached were off by 8%, 12%, 8% and 12%, in that order of methods, and the pressures by a mean 1.0, 1.6, 1.0 and 1.7 powers of ten. For the 16 metal-organics, hypothetical packings included, log10 of the calculated pressure over the measured one averaged +1.2, +1.9, +0.1 and +2.4, and 9 M(acac)3's entropies of sublimation were 12 to 20% too high, which r²SCAN+rVV10's high enthalpies offset.", "Hypothetical packings were off by 24% in 25 enthalpies and 15% in 6 temperatures, in rev-vdW-DF2. The worst temperature, ZrBr4's, was off by -44%.", "A second DFT program, our DFT code, repeated 44 early crystals' static energies on the same structures. It differed by a mean 1.5% in r²SCAN+rVV10, but was always lower in rev-vdW-DF2: by 4 to 7% for compounds with carbon, and by up to 18% for halides.", "In small crystals, 680 eV (six tested) or finer grids (five) moved the static energies by 0.6% at most. Another 3 Å on the least vacuum and the mesh's least repeat (eleven) moved them by up to 0.3%, or 2% in SbI3. A larger cell for the vibrations moved six crystals' entropies by up to 1.6%, and their lowest optical modes by up to 7%, but in 39 whose first cell had forces of over 0.04 eV/Å it moved the entropy by up to 6%, and in 17 of those a low mode by 10 to 58%. ", "For a random 30 early molecules of over 35 atoms, a longer search of the gas's shapes, from another seed, gained at most 0.6 kJ/mol (0.3% of the static energy). "], "spin": {"net_unpaired_electrons": "0", "about": "No other spin of the crystal's own molecule was calculated."}, "sublimation": [{"change": "Al(C7H13N2)(Me)2, crystal → Al(C7H13N2)(Me)2, gas", "static_energy_kJ_per_mol": {"rev-vdW-DF2": 105.6, "r²SCAN-D4": 98.1, "r²SCAN+rVV10": 108.1, "PBE0-D4": 92.6, "range": "15.5 kJ/mol, 15% of their mean size"}, "enthalpy_at_298_K_kJ_per_mol": {"rev-vdW-DF2": 100.5, "r²SCAN-D4": 93.0, "r²SCAN+rVV10": 103.0, "PBE0-D4": 87.5, "range": "15.5 kJ/mol, 16% of their mean size"}, "entropy_at_298_K_and_1_bar_J_per_mol_K": 213, "zero_point_change_kJ_per_mol": -4.3}], "vapour_pressure_over_the_crystal": {"°C": [25, 50, 100, 150], "log10_Pa": {"r²SCAN-D4": [-0.2, 1.1, 3.1, 4.6], "r²SCAN+rVV10": [-1.9, -0.5, 1.7, 3.3], "PBE0-D4": [0.8, 3.8, 5.3]}, "K_at_which_it_is_133_Pa_(1_Torr)": {"rev-vdW-DF2": 376, "r²SCAN-D4": 348, "r²SCAN+rVV10": 386, "PBE0-D4": 327, "range": "59 K, 16% of their mean size"}}, "parts_of_the_first_static_energy_kJ_per_mol": {"parting_the_rigid_molecules_in_rev-vdW-DF2": 107.1, "their_relaxing_in_the_gas_in_rev-vdW-DF2": -1.5, "the_D4_term_of_r²SCAN-D4": 54.6, "the_D4_term_of_PBE0-D4": 91.1}, "in_rev-vdW-DF2": {"mean_bonds_Å": {"measured": {"Al–N": 1.893, "Al–C": 1.964}, "relaxed_crystal": {"Al–N": 1.916, "Al–C": 1.983}, "gas": {"Al–N": 1.92, "Al–C": 1.981}}, "crystal": {"density_g_per_cm3": 1.126, "short_contacts_between_molecules_Å": {"H···H": 2.21, "N···H": 2.81, "C···C": 3.56}, "lowest_optical_modes_at_Γ_cm-1": "19 33 52 55 56 68 71 79 80 87 90 96", "space_group": "Pmmn", "hall_symbol": "P 2 2ab -1ab", "cell_Å_and_degrees": [7.383, 9.112, 7.988, 90.0, 90.0, 90.0], "fractional_sites": "Al 0.0000 0.0000 0.2992; N 0.0000 0.8440 0.1384; C 0.0000 0.0000 0.8939; C 0.0000 0.8613 0.9720; C 0.0000 0.7279 0.8609; C 0.0000 0.6952 0.2075; C 0.7785 0.0000 0.4396; H 0.0000 0.0000 0.7574; H 0.0000 0.7589 0.7281; H 0.8799 0.6587 0.8847; H 0.8787 0.6323 0.1694; H 0.0000 0.7008 0.3451; H 0.6495 0.0000 0.3702; H 0.7755 0.9031 0.5231"}, "gas": {"Al(C7H13N2)(Me)2": {"search": "The learned potential OrbMol-v2 relaxed 16 shaken starts, with any groups turned, and no other isomer tried. DFT relaxed the shape that it has in the crystal's start, and the potential's lowest. They ended within 0.3 kJ/mol.", "ligand_atoms_at_bonding_distance": "Al has 2 C and 2 N", "dipole_D": 3.34, "symmetry_within_0.3_Å": {"symmetry_number": 2}, "lowest_modes_cm-1": "26 71 78 87 96 111 123 123 137 141 191 197", "structure_Å": "Al -1.201 0.316 -0.383; N 0.040 -1.010 -1.007; N -0.066 1.017 0.999; C 1.785 -0.470 0.569; C 1.258 -1.216 -0.502; C 1.164 0.579 1.274; C 2.130 -2.296 -1.092; C 1.946 1.224 2.391; C -0.425 -1.835 -2.121; C -0.631 2.113 1.784; C -1.523 1.682 -1.781; C -2.804 -0.544 0.402; H 2.791 -0.734 0.890; H 3.096 -2.347 -0.577; H 2.315 -2.114 -2.163; H 1.643 -3.282 -1.018; H 2.933 0.761 2.498; H 2.084 2.301 2.205; H 1.412 1.133 3.351; H 0.212 -1.726 -3.016; H -1.442 -1.522 -2.399; H -0.467 -2.906 -1.859; H -0.037 3.038 1.698; H -1.643 2.334 1.416; H -0.716 1.858 2.855; H -0.584 2.115 -2.169; H -2.070 1.272 -2.648; H -2.135 2.524 -1.410; H -2.545 -1.292 1.171; H -3.414 -1.064 -0.358; H -3.479 0.188 0.880"}}}, "run_times": ["r²SCAN single point on a molecule, to choose its spin, in VASP (31 atoms): 38 s on 16 vCPUs (AMD EPYC).", "rev-vdW-DF2 relaxation of a crystal and its cell in VASP (62 atoms): 119 s on 16 vCPUs (Intel Xeon).", "rev-vdW-DF2 force constants of a crystal by finite differences in VASP (124 atoms): 1,612 s on 16 vCPUs (AMD EPYC).", "phonons and free energies from the force constants, in Phonopy (62 atoms): 5 s on 4 vCPUs (Intel Xeon).", "single points on a crystal, up to r²SCAN+rVV10, in VASP (62 atoms): 85 s on 16 vCPUs (AMD EPYC).", "single points on a crystal, up to PBE0, in VASP (62 atoms): 234 s on 16 vCPUs (AMD EPYC).", "rev-vdW-DF2 single point on a molecule in its crystal's shape, in VASP (31 atoms): 73 s on 16 vCPUs (AMD EPYC).", "a search of a molecule's shapes, with the learned potential OrbMol-v2 (31 atoms): 40 s on 8 vCPUs (Intel Xeon).", "rev-vdW-DF2 relaxation of a molecule in VASP, 2 runs (31 atoms): 290 to 447 s each on 16 vCPUs (AMD EPYC, Intel Xeon).", "rev-vdW-DF2 force constants of a molecule by finite differences in VASP, 2 runs (31 atoms): 1,294 to 1,749 s each on 16 vCPUs (AMD EPYC).", "single points on a molecule, up to r²SCAN+rVV10, in VASP (31 atoms): 249 s on 16 vCPUs (AMD EPYC).", "single points on a molecule, up to PBE0, in VASP (31 atoms): 115 s on 16 vCPUs (AMD EPYC)."]}